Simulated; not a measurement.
{"formula": "NiPd3S4", "space_group": "P4_2/m", "property": "band gap under pressure", "method": {"name": "r²SCAN, from cells of slightly less and more volume with the shape and atoms relaxed, at 0 K", "program": "dft", "known_error": "In our tests of r²SCAN on nine mostly stiff crystals without moments, the gap's dE/d ln V was on average 1.0 eV from the measured one and its dE/dP 7 meV per GPa, though a soft crystal's error per GPa can be many times that."}, "caution": "The crystal's structure or ground state is in some doubt; see the notes after the results.", "structure": {"cell": {"a": 6.399, "c": 6.544}, "sites": [["Ni", "2c", 0, 0.5, 0], ["Pd", "2e", 0, 0, 0.25], ["Pd", "4j", 0.4586, 0.2584, 0], ["S", "8k", 0.1802, 0.3202, 0.2237]], "relaxed_in": "r²SCAN", "starting_structure": "a calculated one, made by putting other elements into a structure from the Materials Project or the Crystallography Open Database and relaxing it with the learned potential PET-OMat"}, "values": {"gap_slope_with_pressure_meV_per_GPa": 10.1, "gap_slope_with_log_volume_eV": -1.27, "least_direct_gap_slope_with_log_volume_eV": -2.53, "hydrostatic_bulk_modulus_GPa": 125}, "ground_state": {"method": "r²SCAN", "program": "dft", "energy_above_hull_meV_per_atom": 0, "band_gap_eV": 0.26, "magnetic_order": "none"}, "notes_on_the_results": {"notes": ["With 1% less and more volume (steps of 0.01 in ln V), and the shape and atoms relaxed, the pressure changes by +1.29 and −1.22 GPa, which is a bulk modulus of 125 GPa. Each 1% of volume changes a by 0.36% and c by 0.29%.", "The r²SCAN gap changes by +13 meV when squeezed and by −13 meV when stretched, so dE/d ln V is −1.27 eV and dE/dP is 10.1 meV per GPa.", "The least direct gap changes by +26 meV when squeezed and by −25 meV when stretched, so its dE/d ln V is −2.53 eV and its dE/dP is 20.2 meV per GPa.", "The remaining notes are on the crystal's structure and ground state.", "In r²SCAN, a gap as narrow as this crystal's is often half the real one, or less."]}, "run_times": {"this_property": ["r²SCAN relaxation in a fixed cell, 5 runs (16 atoms, 128 k-points): from 8 s (1 step) to 17 s (4 steps) on 16 vCPUs (AMD EPYC), summing to 65 s.", "r²SCAN single point with band energies, 3 runs (16 atoms, 96 k-points): from 10 s (bands at 82 k-points) to 12 s (bands at 87 k-points) on 16 vCPUs (AMD EPYC), summing to 34 s.", "Together these used 26 vCPU-minutes."]}}